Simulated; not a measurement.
{"fragment": "CH3", "formula": "CH3", "covered_by": "CH3*, 14 in the cell, or 8.9 a nm²", "face": "IrSi(011)", "about": "Part of a network of reactions for the thermal atomic layer deposition of IrSi on itself. The slab was cut from the crystal at rev-vdW-DF2's lattice (a = 5.556, b = 3.295, c = 6.265 Å), and is 7.4 Å thick, with its lowest 50% of atoms held and Si outermost. In rev-vdW-DF2 it had the lowest surface energy, by only 1 to 3%, of 38 endings of 9 low-index faces that aren't polar, each in its smallest cell, at chemical potentials midway between those of the film's equilibria with its two neighbouring solids. In rev-vdW-DF2's tests of this slab with Cl, CO and an adatom, a finer k-mesh than the energies' moved an energy of adsorption by up to 0.03 eV (1.6%), and more held layers by 0.07 eV (4.1%), where the percentages are of those energies' mean size.", "method": "Plane-wave PAW DFT in our DFT code. rev-vdW-DF2 made the structures and vibrations, from starts that learned potentials proposed, and r²SCAN+rVV10, optB88-vdW and RPBE are single points on those structures. optB88-vdW is close kin to rev-vdW-DF2, so their agreement shows little. RPBE has no dispersion, so it binds large fragments too weakly, to the slab and to each other. A star marks what is adsorbed. Energies are electronic, with no zero-point energy unless they say so. PET-MAD ran with D3 dispersion. The slab is Ir48Si48, with its lowest 48 atoms held, in a cell of 1.57 nm² by 22.5 Å, with a dipole correction. Its k-mesh is 2×2 shifted for structures and 2×2 shifted for energies, which are extrapolated from a Gaussian smearing of 0.2 eV. Each energy had a search for lower electronic states. rev-vdW-DF2's also tested for a magnet, and the other methods have spin only where it found one. In a bond or a structure the slab's atoms are marked (s) and the layer's (l), and z is from the slab's highest atom under the layer alone. Atoms count as bonded within 1.22 times the sum of their covalent radii plus 0.1 Å, and hollows of different stacking aren't told apart. Wavenumbers are with the slab held still, so by the reduced mass the stretch of a bond to one of its atoms is too low, by up to about half where that atom is much the lighter. The layer is held still too, so the stretch of a heavy atom's bond to one of its light atoms can be several times too low. The layer's copies are spectators, and whatever the equation names is added to them. Every structure has that same count, which stay whole on the slab but are arranged anew, and its energy is taken against the layer alone, as its own search arranged it, which needn't be the lowest way. What is added can squeeze the spectators into the rest of a small cell, which can cost more than on a wide face at this coverage. Only a metal atom that is added, bare or in a complex, may bond to spectators, and not if one of its ligands is their like. Any other bond to one counts as another species, and so as another step. Whether such a layer would form, or last at a process's temperature, isn't tested here.", "the_layer_alone_in_rev-vdW-DF2": {"copies_by_their_bonds": {"C to 1 Si": 8, "C to 1 Ir": 6}}, "known_errors": ["Against 9 binding energies of H, O and small molecules on Ru, Rh and Ir, derived from measurements, the mean absolute error was 0.33 eV (29% of the mean size) in rev-vdW-DF2, 0.49 (43%) in r²SCAN+rVV10, 0.33 (29%) in optB88-vdW and 0.29 (25%) in RPBE. In rev-vdW-DF2, all of them were too strong. RPBE's error is mostly that of NH₃ and two alkanes, which it binds too weakly or not at all. In rev-vdW-DF2, 7 differences between them of over 0.2 eV (0.61 on average) were 25% off, and 100% had the right sign. So rev-vdW-DF2 missed our pass mark (0.2 eV and 25%, with differences under 50% off and 85% right in sign). Trends between faces are barely tested. No measured case had a halogen, a precursor or a large ligand, or was on Mo or a compound.", "That check is of clean faces. Among spectators only two values were checked, water's binding among O on Ru and CO's barrier to burning among O on Rh (with 0.44 of a layer, against the measured 0.5), and the mean absolute error was 0.18 eV (20% of the mean size) in rev-vdW-DF2, 0.33 (37%) in r²SCAN+rVV10, 0.18 (21%) in optB88-vdW and 0.27 (30%) in RPBE. These are too few for a pass.", "A lower arrangement may exist. A fragment that is no step's reactant has seldom had such a start.", "Of 161 random states and tops on covered faces, a search twice as long from another seed found one lower by over 0.1 eV for 29 (18%), by 1.12 eV at most, and only a higher one for 25. It found one for 1 of the 2 that had none.", "In 14 random cases with no spin in the narrower cells, VASP's r²SCAN+rVV10 gave the saddles' heights over their two ends within 0.008 eV of this program's on average (1.0% of their mean size), and 0.04 eV at worst."], "search": "The learned potential PET-MAD relaxed 64 starts, and then 32 changes to the lowest. Some were set aside, as a spectator rose out of contact with the slab (8 starts); a spectator broke up (4 starts). Another learned potential relaxed the lowest again. DFT relaxed 4 of the proposed structures.", "reaction": "CH3(g) → CH3*", "its_energy_eV": {"covered": {"rev-vdW-DF2": -1.47, "r²SCAN+rVV10": -1.42, "optB88-vdW": -1.39, "RPBE": -0.49, "range": "0.98 eV, 82% of their mean size (0.08 eV without RPBE)", "signs": "agree"}, "clean": {"rev-vdW-DF2": -2.7, "r²SCAN+rVV10": -2.71, "optB88-vdW": -2.66, "RPBE": -2.3}}, "rise_from_the_clean_face_eV": {"rev-vdW-DF2": 1.23, "r²SCAN+rVV10": 1.29, "optB88-vdW": 1.27, "RPBE": 1.81, "range": "0.58 eV, 41% of their mean size (0.06 eV without RPBE)", "signs": "agree"}, "in_rev-vdW-DF2": {"bonded": "C to 1 Ir", "bonded_on_the_clean_face": "C to 1 Si", "bonds_to_the_slab_Å": {"C1–Ir(s)": [2.15]}, "own_bonds_Å": {"C1–H2": 1.1, "C1–H3": 1.09, "C1–H4": 1.09}, "bader_charge_e": -0.17, "bader_charges_e": {"C1": -0.15, "H2": -0.03, "H3": 0.01, "H4": -0.0}, "work_function_eV": {"the_layer_alone": 4.3, "with_it": 4.25}, "wavenumbers_cm-1": "252 314 362 467 738 811 1210 1403 1431 2887 3061 3125", "to_the_nearest_spectators_Å": ["H2–H(l) 1.80", "H4–H(l) 1.91", "H3–H(l) 1.91"], "structure_Å": "C1 0.00 0.00 0.98; H2 0.35 -1.03 1.18; H3 -0.74 0.24 1.75; H4 0.87 0.65 1.12; Ir(s) -0.82 0.25 -0.99; H(l) -0.70 -2.50 1.13; H(l) 1.66 2.39 1.11; H(l) -1.84 -1.21 2.32"}, "run_times": ["a search for a fragment's layers with the learned potential PET-MAD (176 atoms): 4,402 s on 16 vCPUs (AMD EPYC).", "anneals by molecular dynamics, and relaxations with a learned potential, and not DFT (152 atoms): 132 s on one shared H100.", "relaxations with a learned potential, and not DFT, 2 runs (152 to 156 atoms): 1 s each on one shared H100.", "rev-vdW-DF2 relaxation of a slab in our DFT code, 9 runs (152 to 156 atoms): 113 to 392 s each on 16 vCPUs (AMD EPYC, Intel Xeon).", "rev-vdW-DF2 single point on a slab in our DFT code, with a search for lower electronic states, 5 runs (152 to 156 atoms): 89 to 368 s each on 16 vCPUs (AMD EPYC, Intel Xeon).", "a search for a fragment's poses with the learned potential PET-MAD (100 atoms): 316 s on 16 vCPUs (AMD EPYC).", "a search for a fragment's poses among spectators with the learned potential PET-MAD (156 atoms): 509 s on 16 vCPUs (AMD EPYC).", "r²SCAN+rVV10 single point on a slab in our DFT code, with a search for lower electronic states, 2 runs (152 to 156 atoms): 128 to 433 s each on 16 vCPUs (AMD EPYC, Intel Xeon).", "optB88-vdW single point on a slab in our DFT code, with a search for lower electronic states, 2 runs (152 to 156 atoms): 49 to 60 s each on 16 vCPUs (Intel Xeon).", "RPBE single point on a slab in our DFT code, with a search for lower electronic states, 2 runs (152 to 156 atoms): 34 to 70 s each on 16 vCPUs (Intel Xeon).", "rev-vdW-DF2 force constants of an adsorbate by finite differences in our DFT code (156 atoms): 1,436 s on 16 vCPUs (Intel Xeon)."]}